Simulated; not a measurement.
{"formula": "Pu2Cl8F", "space_group": "P-1", "property": "phonon spectrum", "method": {"name": "harmonic phonons by finite displacements in r²SCAN+rVV10", "program": "The DFT code for the forces and phonopy 4.13 for the interpolation, with our own scripts for the force constants and sums", "known_error": "Our tests against measurement had no spectrum whose electrons changed their state."}, "notes": ["Wavevectors q are in the reciprocal axes of the conventional cell.", "The vibrations are calculated without spin–orbit coupling, which can shift them with such heavy atoms.", "We haven't tested the vibrations of any compound of Np, Pu, Am or Cm against measurement.", "The remaining notes are on the crystal's structure and ground state.", "A partly filled 5f shell has several states in r²SCAN, and a calculation can end in one that is up to 0.1 eV per atom above the lowest, with another gap and another ranking of the magnetic orders. An order of the 5f electrons can distort a crystal far more here than it really does: in our tests it strained a cubic one by 3.5%.", "r²SCAN puts the filled 5f levels of plutonium too high and the empty ones too low, so the real gap may be much wider than r²SCAN's, as it was by 1.5 to 2 eV in our tests of three dioxides.", "r²SCAN+rVV10 can choose the wrong magnetic order, or give one to a crystal that really has none."], "caution": "Some of these results are doubtful; see the notes after them.", "values": {"has_imaginary_modes": null, "highest_frequency_cm-1": null, "mean_frequency_cm-1": null, "zero_point_energy_meV_per_atom": null, "vibrational_entropy_J_per_K_mol_atoms": null, "isochoric_heat_capacity_J_per_K_mol_atoms": null}, "structure": {"cell": {"a": 6.085, "b": 6.677, "c": 7.17, "alpha": 74.36, "beta": 79.86, "gamma": 83.22}, "sites": [["Pu", "2i", 0.0019, 0.2017, 0.2092], ["Cl", "2i", 0.1451, 0.1647, 0.5551], ["Cl", "2i", 0.1821, 0.5651, 0.1164], ["Cl", "2i", 0.3394, 0.6215, 0.6418], ["Cl", "2i", 0.4242, 0.022, 0.1766], ["F", "1a", 0, 0, 0]], "relaxed_in": "r²SCAN+rVV10", "starting_structure": "a calculated one from the Alexandria database"}, "ground_state": {"method": "r²SCAN+rVV10", "program": "dft", "energy_above_hull_meV_per_atom": 103, "magnetic_order": "antiferromagnetic"}, "notes_on_the_results": {"notes": ["The spectrum isn't settled, since shifts of the atoms by about 0.003 Å changed the energy or the moments by more than harmonic forces allow.", "So the following numbers, which the forces give all the same, don't count as values. They may be far off, and show neither that the crystal is stable nor that it would distort. They were found by frozen waves at 8 distinct wavevectors, interpolated by phonopy from a superlattice that is at least 12 Å across. The lowest mode is 153i cm⁻¹ at Γ.", "At Γ the optical modes are at 153i, 53, 63, 75, 78, 82, 86, 89, 104, 117, 122, 123, 141, 148, 163, 179, 183, 188, 194, 207, 211, 222, 224, 244, 247, 247, 265, 318, 327 and 390 cm⁻¹. That is without the field of a longitudinal wave, with which the highest is 415 cm⁻¹. No mode elsewhere is higher.", "On the zone's boundary, where a wave doubles the cell, the lowest mode at each point is 153i cm⁻¹ at q = (1/2, 1/2, 0), 132i cm⁻¹ at q = (1/2, 0, 1/2), 77i cm⁻¹ at q = (1/2, 1/2, 1/2), 22 cm⁻¹ at q = (1/2, 0, 0), 23 cm⁻¹ at q = (0, 1/2, 1/2), 29 cm⁻¹ at q = (0, 1/2, 0) and 29 cm⁻¹ at q = (0, 0, 1/2).", "With every imaginary mode, which is 7.8% of all, taken as a real one of the same size, the sums over the zone give a mean frequency of 161 cm⁻¹, a zero-point energy of 29.9 meV per atom, and at 298 K an entropy of 37.3 and a heat capacity of 23.4 J/(K·mol of atoms). The lowest gap in the spectrum runs from 346 to 385 cm⁻¹.", "The remaining notes are on the crystal's structure and ground state.", "The crystal's relaxation began in space group C2/m with 11 atoms in the primitive cell, and didn't keep that symmetry.", "The ground state's moments on plutonium are the spins alone, without the orbital moments that spin–orbit coupling brings. The real moments on plutonium, and their order, may be quite different, or they may vanish.", "Against the structure on which the magnetic orders were first compared, the lowest one's relaxation strains the crystal by up to 4.6% and shifts atoms by up to 0.65 Å."]}, "run_times": {"this_property": ["r²SCAN+rVV10 single point, 92 runs (spin-polarised): from 12 min (22 atoms, 128 k-points) to 90 min (44 atoms, 4×4×4 k-mesh) on 16 vCPUs, summing to 72 h.", "r²SCAN+rVV10 single point, 75 runs (spin-polarised): from 10 min (22 atoms, 128 k-points) to 77 min (44 atoms, 4×4×4 k-mesh) on 32 vCPUs, summing to 45 h.", "r²SCAN+rVV10 single point, with its SCF unconverged, 100 runs (spin-polarised): from 17 min (22 atoms, 128 k-points) to 1.9 h (44 atoms, 64 k-points) on 16 vCPUs, summing to 110 h.", "PBEsol+U single point, 2 runs (22 atoms, 24 k-points, spin-polarised): 57 s to 3.9 min each on 16 vCPUs (Intel Xeon).", "PBEsol+U single point (22 atoms, 96 k-points, spin-polarised): 92 s on 32 vCPUs (Intel Xeon).", "PBEsol+U single point, 2 runs (22 atoms, 12 k-points, spin-polarised, light settings): 22 to 66 s each on 4 vCPUs (AMD EPYC).", "PBEsol+U search for the lowest filling of the orbitals, 2 runs (22 atoms, 8 k-points, spin-polarised, light settings): 48 s to 4.4 min each on 4 vCPUs (AMD EPYC).", "PBEsol+U relaxation, 3 runs (22 atoms, spin-polarised): from 3.8 min (45 k-points, 2 steps) to 18 min (36 k-points, 22 steps) on 16 vCPUs (Intel Xeon), summing to 26 min.", "PBEsol+U single point with band energies, 3 runs (22 atoms, 90 k-points, spin-polarised): from 3.0 min (bands at 15 k-points) to 4.8 min (bands at 146 k-points) on 16 vCPUs (Intel Xeon), summing to 11 min.", "PBEsol+U DFPT permittivity and Born charges with their ground state (22 atoms, 90 k-points, 144-point k-mesh for the field's response in a reduced basis, spin-polarised): 16 min on 32 vCPUs (Intel Xeon).", "phonopy, phonon spectrum and thermal properties from given force constants (11 atoms): 4 s on 4 vCPUs (AMD EPYC).", "Together these used 4377 vCPU-hours."]}}